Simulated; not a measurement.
{"formula": "CdAlAsSe", "space_group": "R3m", "property": "point defect", "of": {"defect": "Dy on Cd's site"}, "method": {"name": "r²SCAN+rVV10 supercell at one k-point, searched from several starting structures in PBEsol, corrected for its size, and set against HSE06's band edges, with the 4f electrons of Dy held in the core, as many as Dy³⁺ has", "program": "VASP 6.6.1, with our DFT code for the band edges and the permittivity, and pydefect 0.10.1 for the correction", "known_error": "This sort of defect wasn't checked systematically, but donors' levels deeper than 0.1 eV were 0.4 eV from measured ones on average, and anion vacancies' 0.6 eV; any level at which the 4f shell of Dy gains or loses an electron is missing, and so is any charge that needs one; formation energies were 0.5 eV off for Schottky and Frenkel pairs, nearly all in halides, and a like calculation of neutral oxygen vacancies was 0.8 eV off."}, "notes": ["Charges from +1 to −1 were calculated, in a supercell of 48 atoms whose images lie 11.0 Å apart. There, at one mean-value k-point, away from Γ, VASP relaxed nine defect structures with PBEsol, and then, with r²SCAN+rVV10, the best at each charge that the defect held. A relaxation stops, often at its first step in the second functional, once it is predicted to gain under 4 meV more in the first or 8 meV in the second, and that gain is counted. One that runs out of steps may have up to 50 meV left. The size correction (after Kumagai and Oba) uses a static permittivity of 10.0 to 10.5 by axis.", "The 4f electrons of Dy are held in the core, so any band edge, level or trapping that they would bring is left out.", "Only the nearest neighbours are listed, so longer bonds may be left out.", "The remaining notes are on the crystal's structure and ground state.", "The gap in r²SCAN+rVV10 is typically 20 to 30% too narrow, by our tests."], "structure": {"cell": {"a": 4.104, "c": 20.663}, "sites": [["Cd", "3a", 0, 0, 0], ["Al", "3a", 0, 0, 0.4935], ["As", "3a", 0, 0, 0.1254], ["Se", "3a", 0, 0, 0.6105]], "relaxed_in": "r²SCAN+rVV10", "starting_structure": "a calculated one, made by putting other elements into a structure from the Materials Project or the Crystallography Open Database and relaxing it with the learned potential PET-OMat"}, "values": {"host_band_gap_eV": 2.01, "stable_charges": [1, 0], "transition_levels": [{"charges": "+1/0", "above_valence_band_eV": 1.99, "below_conduction_band_eV": 0.02, "kind": "shallow donor"}], "formation_energy_with_fermi_level_at_valence_band_top_eV": {"+1": 0.41, "0": 2.39, "-1": 4.79}, "formation_energy_with_fermi_level_in_mid_gap_eV": 1.41, "growth_for_these_energies": {"favours_the_defect": "most", "chemical_potentials_from_elements_at_0_K_eV": {"Dy": -3.32, "Cd": 0.0}, "in_equilibrium_with": ["the phases into which the crystal would decompose, in its place", "elemental Cd", "solid AlAs from the Materials Project", "solid Dy₂Se₃ from the Materials Project"]}}, "ground_state": {"method": "r²SCAN+rVV10", "program": "our DFT code", "energy_above_hull_meV_per_atom": 11, "magnetic_order": "none"}, "notes_on_the_results": {"notes": ["Aligned by the mean electrostatic potential, HSE06's valence-band top lies 0.24 eV below r²SCAN+rVV10's, and its conduction-band bottom 0.14 eV above r²SCAN+rVV10's, whose gap is 1.62 eV with the supercell's settings. Unless it is said below, a deep level stays put while those edges move, so its depth changes by that edge's shift.", "The level (+1/0) is shallow: no deeper state of its electron was found by a search that began in PBEsol, and a hydrogen-like model with a calculated band mass of 0.13 free-electron masses binds it by roughly 0.017 eV. No negative state was found to be stable in the gap (though the crossing (+1/−1) lies only 0.19 eV inside the conduction band).", "At a charge of +1, it has 3 Se at 2.69 Å and 1 As at 2.77 Å, where Cd had 1 As at 2.59 Å and 3 Se at 2.64 Å.", "At a charge of −1 it or the atoms near it can rearrange, but the best such structure that was found misses being stable by 0.39 eV where it comes nearest: it has 3 Se at 2.71 to 2.81 Å, 1 As at 2.79 Å and 2 Cd at 3.22 Å, where Cd had 1 As at 2.59 Å and 3 Se at 2.64 Å, and lies 0.3 Å off the site, and 2 Cd atoms have moved 0.8 Å towards the defect's site.", "These energies put the crystal 11 meV per atom above its competing phases of other formulas, which is within the functional's error, so it is taken as level with them, which narrows the chemical potentials' range or fixes them."]}, "run_times": {"this_property": ["Our DFT code, r²SCAN single point, 2 runs (4 atoms): 6 s (108 k-points) and 7 s (400 k-points) on 4 vCPUs (Intel Xeon 6975P-C).", "Our DFT code, r²SCAN single point with band energies, 3 runs (4 atoms): from 4 s (108 k-points, bands at 3 k-points) to 10 s (108 k-points, bands at 68 k-points) on 4 vCPUs, summing to 21 s.", "Our DFT code, HSE06 single point (4 atoms, 108 k-points): 13 s on 16 vCPUs (AMD EPYC).", "Our DFT code, r²SCAN DFPT Γ-point phonons, permittivity and Born charges with their ground state (4 atoms, 196 k-points, 9×9×9 k-mesh for the density and further k-points of its own for the field's response): 78 s on 4 vCPUs (AMD EPYC).", "pydefect, finite-size charge corrections, 9 runs: 2 to 4 s each on 4 vCPUs (AMD EPYC), summing to 26 s.", "Its runs, timed or not, include those on the perfect crystal, and any on an element, but not those behind its hull of competing phases."]}}